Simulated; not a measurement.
{"film": "amorphous In–Ga–Zn oxide (In:Ga:Zn = 2:1:3)", "defect": "an oxygen vacancy", "method": "Plane-wave PAW DFT in VASP 6.6.1, with the potentials In_d, Ga_d_GW, Zn, O and H, at 450 eV, in a periodic amorphous cell of about 72 metal atoms, made self-consistent at the one k-point (¼, ¼, ¼). Each run begins with a rough one in PBEsol, which in a charged cell gives a BRMIX warning, as it starts from neutral atoms. Every run is a single point at a structure that r²SCAN relaxed in our DFT code, in a cell that a learned potential had quenched. A defect's structure is a minimum from a search about one site. It needn't be the lowest there, nor its charge the stable one. The cell has one defect for about 100 O, and a uniform background cancels any charge. Its O are matched to the perfect film's by the least movement, which also names any vacant site, and a distance from the defect is from the nearest of that site and its H. r²SCAN and LAK are meta-GGAs, and HSE06 is a screened hybrid. A hyperfine coupling, as ESR or ENDOR sees it, is between the cell's one unpaired electron and a nucleus, with the atoms at rest, scalar relativity and no spin–orbit coupling. It has an isotropic (Fermi contact) part and a dipolar one, and its principal values include both. The core's polarisation is included for O, and left out for the metals. The nuclear g-factors are 5.586 for ¹H, −0.758 for ¹⁷O, 1.231 for ¹¹⁵In, 1.344 for ⁶⁹Ga and 0.350 for ⁶⁷Zn, from PySCF's table. An atom's spin is that within its own sphere, so the atoms' spins add up to less than one, and H's small sphere holds only about 37% of a neutral H atom's. The spread is the share of the atoms over which the spin lies, by the participation ratio of their spins' sizes. The pattern's standard deviation is that in field of all the ESR lines together, resolved splittings included, from the couplings of all the cell's In, Ga and H, taken as those isotopes, over all directions, at a g of 2 and in a much greater field. It isn't one line's width, and where one nucleus gives most of it, ESR may see separate lines. In, Ga and Zn count as bonded to O within 2.65, 2.35 and 2.5 Å, and to H within 2.45, 2.2 and 2.25, and H to O within 1.3.", "film's_making": "The film is modelled by 7 cubic, periodic and stoichiometric cells of 162 atoms, with no surface and no hydrogen of their own. A learned potential cooled each from a melt, at 10 K/ps from 1,900 to 700 K, at no pressure. 3 more of this film's cells were dropped for beginning to crystallise. r²SCAN relaxed the cells to zero pressure, though a cube keeps a shear stress of about 1 GPa, and aged them: it put a vacancy (neutral, and +2) or a proton at each O, or a hydride beside each metal atom, relaxed, undid that and relaxed again, and kept any form that was over 0.04 eV lower with no O–O or metal–metal bond. A wider search can still find lower ones. A sputtered or ALD film isn't made so, and its structure may differ.", "known_errors": "Such a form is almost never the stable one, and many sites have none. Of about 2,100, 99% lay over the mean of the two neighbouring charges in HSE06, and a neutral H atom by 1.7 to 3.2 eV. In eight small radicals in r²SCAN, each element's largest principal values were on average within 3% of those of PySCF with all electrons. In another, whose spin lies in a p orbital of O, r²SCAN's isotropic part there was 50% too large, and HSE06's 4%. At a Zn with spin in its d shell, the core's term that is left out can exceed the isotropic coupling. In six defects' cells in r²SCAN, four k-points moved the largest isotropic coupling by at most 3%, though in three the gap closed, so a larger cell, which wasn't tried, might not hold the electron so. LAK's and HSE06's values are at r²SCAN's structure, and would differ at their own. No second code has repeated a film.", "lab_check": "Against the largest principal values at ten nuclei, of interstitial Zn in ZnSe, H in CaF₂, muonium in MgO and the radicals ZnH, GaO and InO, HSE06's median miss was 5%, with eight within 30%, which passes our bars of 15% and three quarters. r²SCAN's was 5%, and LAK's 6%. But the only Ga and In among them, in GaO and InO, were 46 and 68% too small in HSE06, 30 and 44% in r²SCAN, and 10 and 12% in LAK. We found no measured coupling of a vacancy, or in a film.", "series": "Hyperfine couplings: oxygen vacancies in amorphous In–Ga–Zn oxide (In:Ga:Zn = 2:1:3)", "cell": {"name": "cell 4, site 117, from a later search", "atoms_with_no_defect": "In24 Ga12 Zn36 O90", "side_Å": 12.63, "film's_density_g/cm³": 6.06}, "charge": "+1", "metals_about_the_vacant_site_in_the_perfect_film": "In2Zn2", "atoms_within_4_Å_of_the_defect_or_described_below,_by_their_numbers_in_this_cell,_xyz_in_Å": "the vacant site: 0.00 0.00 0.00; Zn 39: 1.00 -1.44 0.89; In 17: -1.87 -0.10 0.91; In 20: 0.81 2.01 0.93; O 129: 1.70 0.24 1.71; O 77: -0.54 -1.33 2.16; O 127: -0.91 1.41 2.06; O 88: 1.80 1.80 -0.98; Zn 65: 1.48 0.39 -2.39; O 117: 1.87 -1.41 -1.89; O 100: 0.12 -3.08 0.07; O 134: -0.29 1.04 -2.96; O 128: -3.04 1.23 -0.36; O 73: -0.38 3.30 -0.21; In 4: -1.69 2.46 -1.67; In 21: 0.33 0.14 3.51; Zn 49: 0.81 -2.95 -1.76; O 96: 2.18 -2.59 2.07; Zn 71: 3.53 1.83 -0.21; In 15: -1.78 -2.93 2.62; Zn 62: -4.37 2.21 0.79", "about_this_form": ["In r²SCAN this form's highest filled level lies over the conduction edge or within 0.6 eV of it, so in a larger cell the band may take its electrons."], "electrons": "one more than O²⁻, OH⁻, H⁻ and H₂ need", "spin's_spread": {"r²SCAN": 0.057, "LAK": 0.047, "HSE06": 0.039}, "atom_with_the_most_spin_in_its_sphere": {"r²SCAN": "In 17", "LAK": "In 17", "HSE06": "In 17"}, "nuclei,_which_are_any_H_and_the_atoms_with_the_most_spin_or_contact_density": [{"nucleus": "¹¹⁵In of atom 17", "neighbours": "O at 2.13, 2.14, 2.18 and 2.20 Å; nearest metal Zn at 3.16 Å", "from_the_defect_Å": 2.08, "in_the_perfect_film": "O at 2.11, 2.12, 2.12, 2.15 and 2.25 Å; nearest metal Zn at 3.01 Å", "moved_from_there_Å": 0.23, "spin_in_s,_p_and_d": {"r²SCAN": "0.121 0.055 0.005", "LAK": "0.134 0.064 0.002", "HSE06": "0.148 0.056 0.008"}, "isotropic_coupling_MHz": {"r²SCAN": 3833, "LAK": 4092, "HSE06": 4261}, "principal_values_MHz": {"r²SCAN": [3774, 3776, 3950], "LAK": [4021, 4027, 4228], "HSE06": [4194, 4197, 4390]}}, {"nucleus": "¹⁷O of atom 128", "neighbours_(and_how_many_O_each_metal_has)": "Zn at 2.01 Å (4 O), In at 2.18 Å (4 O), In at 2.22 Å (5 O), In at 2.25 Å (6 O)", "from_the_defect_Å": 3.3, "in_the_perfect_film": "Zn at 2.02 Å (4 O), In at 2.15 Å (5 O), In at 2.23 Å (6 O), In at 2.24 Å (5 O)", "moved_from_there_Å": 0.13, "spin_in_s,_p_and_d": {"r²SCAN": "0.012 0.051 0.000", "LAK": "0.012 0.060 0.000", "HSE06": "0.014 0.052 0.000"}, "isotropic_coupling_MHz": {"r²SCAN": -113, "LAK": -115, "HSE06": -125}, "principal_values_MHz": {"r²SCAN": [-103, -103, -132], "LAK": [-105, -105, -135], "HSE06": [-114, -115, -147]}}, {"nucleus": "¹⁷O of atom 77", "neighbours_(and_how_many_O_each_metal_has)": "Zn at 2.00 Å (4 O), In at 2.07 Å (5 O), In at 2.18 Å (6 O), In at 2.20 Å (4 O)", "from_the_defect_Å": 2.6, "in_the_perfect_film": "Zn at 1.97 Å (4 O), In at 2.06 Å (5 O), In at 2.19 Å (6 O), In at 2.25 Å (5 O)", "moved_from_there_Å": 0.25, "spin_in_s,_p_and_d": {"r²SCAN": "0.007 0.043 0.000", "LAK": "0.007 0.048 0.000", "HSE06": "0.008 0.046 0.000"}, "isotropic_coupling_MHz": {"r²SCAN": -60.0, "LAK": -63.0, "HSE06": -68.8}, "principal_values_MHz": {"r²SCAN": [-51.2, -51.6, -77.2], "LAK": [-54.1, -54.3, -80.6], "HSE06": [-58.9, -59.5, -88.1]}}, {"nucleus": "⁶⁷Zn of atom 62", "neighbours": "O at 1.90, 2.01, 2.01 and 2.07 Å; nearest metal Zn at 2.96 Å", "from_the_defect_Å": 4.96, "in_the_perfect_film": "O at 1.90, 2.02, 2.02 and 2.06 Å; nearest metal In at 3.01 Å", "moved_from_there_Å": 0.07, "spin_in_s,_p_and_d": {"r²SCAN": "0.005 0.004 0.000", "LAK": "0.005 0.003 0.000", "HSE06": "0.005 0.004 0.000"}, "isotropic_coupling_MHz": {"r²SCAN": 24.6, "LAK": 22.4, "HSE06": 23.0}, "principal_values_MHz": {"r²SCAN": [23.9, 24.0, 25.9], "LAK": [21.6, 21.7, 23.8], "HSE06": [22.3, 22.4, 24.3]}}, {"nucleus": "¹¹⁵In of atom 4", "neighbours": "O at 2.09, 2.13, 2.20, 2.23, 2.25 and 2.38 Å; nearest metal Zn at 2.89 Å", "from_the_defect_Å": 3.42, "in_the_perfect_film": "O at 2.11, 2.16, 2.17, 2.22, 2.23 and 2.24 Å; nearest metal Zn at 2.88 Å", "moved_from_there_Å": 0.05, "spin_in_s,_p_and_d": {"r²SCAN": "0.004 0.001 0.000", "LAK": "0.003 0.000 0.000", "HSE06": "0.004 0.001 0.000"}, "isotropic_coupling_MHz": {"r²SCAN": 115, "LAK": 89, "HSE06": 116}, "principal_values_MHz": {"r²SCAN": [113, 114, 118], "LAK": [88, 88, 92], "HSE06": [113, 114, 120]}}, {"nucleus": "¹¹⁵In of atom 15", "neighbours": "O at 2.06, 2.07, 2.08, 2.18 and 2.28 Å; nearest metal Ga at 3.27 Å", "from_the_defect_Å": 4.31, "in_the_perfect_film": "O at 2.06, 2.06, 2.08, 2.16 and 2.28 Å; nearest metal Zn at 3.30 Å", "moved_from_there_Å": 0.06, "spin_in_s,_p_and_d": {"r²SCAN": "0.004 0.000 0.000", "LAK": "0.003 0.000 0.000", "HSE06": "0.004 0.000 0.000"}, "isotropic_coupling_MHz": {"r²SCAN": 113, "LAK": 89, "HSE06": 116}, "principal_values_MHz": {"r²SCAN": [112, 113, 115], "LAK": [88, 89, 90], "HSE06": [115, 115, 117]}}, {"nucleus": "¹¹⁵In of atom 21", "neighbours": "O at 2.08, 2.12, 2.18, 2.21, 2.27 and 2.29 Å; nearest metal Zn at 3.11 Å", "from_the_defect_Å": 3.53, "in_the_perfect_film": "O at 2.09, 2.17, 2.18, 2.19, 2.22 and 2.24 Å; nearest metal Zn at 3.00 Å", "moved_from_there_Å": 0.23, "spin_in_s,_p_and_d": {"r²SCAN": "0.004 0.000 0.000", "LAK": "0.003 -0.001 0.000", "HSE06": "0.004 0.000 0.000"}, "isotropic_coupling_MHz": {"r²SCAN": 109, "LAK": 88, "HSE06": 113}, "principal_values_MHz": {"r²SCAN": [109, 109, 110], "LAK": [87, 88, 89], "HSE06": [112, 113, 114]}}], "ESR_pattern's_standard_deviation_mT": {"whole": {"r²SCAN": 394.5, "LAK": 420.5, "HSE06": 438.1}, "without_the_nucleus_that_adds_most": {"r²SCAN": 28.3, "LAK": 21.4, "HSE06": 26.4}}, "run_times": ["r²SCAN single point with spin, and hyperfine couplings, in VASP (161 atoms): 1,909 s on 16 vCPUs (AMD EPYC).", "LAK single point with spin, and hyperfine couplings, in VASP (161 atoms): 3,641 s on 16 vCPUs (AMD EPYC).", "HSE06 single point with spin, and hyperfine couplings, in VASP (161 atoms): 4,439 s on 32 vCPUs (AMD EPYC)."]}